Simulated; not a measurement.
{"formula": "Nd2Te3", "space_group": "Pnma", "property": "the gap in a hybrid made for molecules, with unscreened exchange at long range", "method": {"name": "a long-range corrected hybrid, starting from the crystal as relaxed in r²SCAN+rVV10", "program": "dft", "settings": {"hybrid": "LC-wPBE"}, "run_in": "LC-ωPBE", "as_run": ["The DFT code calculated the crystal as relaxed in r²SCAN+rVV10, with no atom moved, in LC-ωPBE, which has no exact exchange at short range and 100% at long range, on PBE."], "in_general": "CAM-B3LYP (Yanai et al., 2004) and LC-ωPBE (Vydrov and Scuseria, 2006) lack a crystal's screening. Spin–orbit coupling and zero-point motion are left out. Allowing for those, in our tests CAM-B3LYP's gaps were 1 to 3 eV too wide in semiconductors and main-group oxides, and LC-ωPBE's 4 to 5, reaching 5 and 7 with partly filled d shells. CAM-B3LYP was within about 1 eV in alkali halides and alkaline-earth fluorides. The DFT code gives the levels and the moments. Our own scripts find the band edges, taking levels between the k-mesh's points from a like hybrid of shorter range.", "caveats": ["The 4f electrons of Nd are held in the core, so these bands lack their levels, some of which may really lie inside a gap.", "Spin–orbit coupling, which is left out, may narrow this gap. In our tests on 257 tellurides, pooled over methods from PBE and r²SCAN to hybrids and G₀W₀, it took 0.2 eV off the gap in the median, and up to 0.6.", "Our PAW files hold the 4f electrons of Nd in the core, as those of a trivalent ion, so its 4f moments and levels are left out unless a method treats that shell by name."]}, "notes": ["The DFT code calculated the crystal as relaxed in r²SCAN+rVV10, with no atom moved, in LC-ωPBE, which has no exact exchange at short range and 100% at long range, on PBE.", "The 4f electrons of Nd are held in the core, so these bands lack their levels, some of which may really lie inside a gap."], "values": {"band_gap_by_LC-ωPBE_in_eV": 4.31}, "structure": {"cell": {"a": 12.294, "b": 4.411, "c": 11.982}, "sites": [["Nd", "4c", 0.0166, 0.25, 0.1874], ["Nd", "4c", 0.1961, 0.25, 0.4985], ["Te", "4c", 0.1193, 0.25, 0.9428], ["Te", "4c", 0.2748, 0.25, 0.1982], ["Te", "4c", 0.4569, 0.25, 0.8764]], "relaxed_in": "r²SCAN+rVV10", "starting_structure": "a measured one from the Crystallography Open Database"}, "notes_on_the_results": {"notes": ["Band gap (LC-ωPBE): 4.31 eV, direct, at Γ. Spin–orbit coupling, which is left out, may narrow this gap. In our tests on 257 tellurides, pooled over methods from PBE and r²SCAN to hybrids and G₀W₀, it took 0.2 eV off the gap in the median, and up to 0.6. r²SCAN+rVV10's own gap is 0.14 eV, and direct."]}, "run_times": {"this_calculation": ["LC-ωPBE single point (20 atoms, 20 k-points): 5.8 min on 32 vCPUs (AMD EPYC).", "The DFT code, double-range-separated hybrid single point with band energies (20 atoms, 20 k-points, bands at 2 k-points): 3.3 min on 32 vCPUs (AMD EPYC).", "Together these used 4.8 vCPU-hours."]}}